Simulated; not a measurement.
{"formula": "ZnGa2S4", "space_group": "P-42m", "property": "point defect", "of": {"defect": "Ga on Zn's site"}, "method": {"name": "r²SCAN supercell at one k-point, searched from several starting structures in PBEsol, corrected for its size, and set against HSE06's band edges", "program": "VASP 6.6.1, with our DFT code for the band edges and the permittivity, and pydefect 0.10.1 for the correction"}, "notes": ["Charges from +1 to −1 were calculated, in a supercell of 56 atoms whose images lie 10.8 Å apart. There, at one mean-value k-point, away from Γ, VASP relaxed eleven defect structures with PBEsol, and then, with r²SCAN, the best at each charge that the defect held. A relaxation stops, often at its first step in the second functional, once it is predicted to gain under 4 meV more in the first or 8 meV in the second, and that gain is counted. One that runs out of steps may have up to 50 meV left. The size correction (after Kumagai and Oba) uses a static permittivity of 8.5 to 9.1 by axis.", "The remaining notes are on the crystal's structure and ground state.", "A real form can lie above another if it is made at high pressure or temperature. DFT can also misrank two forms, as r²SCAN puts rutile above anatase, and hcp Co above bcc.", "The gap in r²SCAN is typically 20 to 30% too narrow, by our tests."], "caution": "Some of these results are doubtful; see the notes after them.", "structure": {"cell": {"a": 5.191, "c": 5.387}, "sites": [["Zn", "1a", 0, 0, 0], ["Ga", "2f", 0.5, 0, 0.5], ["S", "4n", 0.2621, 0.2621, 0.2453]], "relaxed_in": "r²SCAN", "starting_structure": "a calculated one from the Materials Project"}, "values": {"host_band_gap_eV": 3.17, "stable_charges": [1, 0], "further_charges_may_be_stable": true, "transition_levels": [{"charges": "+1/0", "above_valence_band_eV": null, "below_conduction_band_eV": null}], "formation_energy_with_fermi_level_at_valence_band_top_eV": {"+1": -1.84, "0": null, "-1": 4.42}, "formation_energy_with_fermi_level_in_mid_gap_eV": -0.25, "growth_for_these_energies": {"favours_the_defect": "most", "chemical_potentials_from_elements_at_0_K_eV": {"Ga": -0.6, "Zn": -1.16}, "in_equilibrium_with": ["solid Ga₂S₃ from the Materials Project", "solid GaS from the Materials Project"]}, "opposite_growth": {"chemical_potentials_from_elements_at_0_K_eV": {"Ga": -2.11, "Zn": -1.96}, "in_equilibrium_with": ["elemental S", "solid ZnS from the Materials Project"], "adds_to_formation_energy_eV": 0.7}, "unpaired_electrons": {"+1": 0, "0": 1}}, "ground_state": {"method": "r²SCAN", "program": "our DFT code", "energy_above_hull_meV_per_atom": 9, "magnetic_order": "none"}, "notes_on_the_results": {"notes": ["Aligned by the mean electrostatic potential, HSE06's valence-band top lies 0.42 eV below r²SCAN's, and its conduction-band bottom 0.21 eV above r²SCAN's, whose gap is 2.55 eV with the supercell's settings. Unless it is said below, a deep level stays put while those edges move, so its depth changes by that edge's shift.", "It isn't known whether the defect can turn negative.", "At a charge of +1, it has 4 S at 2.29 Å, where Zn had 4 S at 2.33 Å. At a charge of 0 the defect has the localised electron. 40% of its orbital is on one Ga, with 45% in all on four S nearby. The Ga's 4 bonds to S, of 2.29 Å, lengthen by 0.17 Å.", "At a charge of −1 it or the atoms near it can rearrange, but the best such structure that was found misses being stable by 0.08 eV where it comes nearest: it has 3 S at 2.44 to 2.53 Å and 2 Ga at 2.79 to 2.90 Å, where Zn had 4 S at 2.33 Å (of which 1 S is now 3.59 Å away), and lies 1.4 Å off the site.", "The following capture's numbers are only for information, and aren't settled, since the energy of one of its two charges isn't. At a charge of 0 the defect can capture a hole from the valence-band top, which frees 3.00 eV. The atoms then move, by 3.3 amu^½ Å in mass-weighted distance, and give 0.77 eV to phonons, so the emission peaks at 2.23 eV. Of that relaxation, 0.12 eV is the correction for the cell's size, mostly for the ions' polarisation beyond it. The motion and its forces are only those within the cell. By the forces that set off that motion, the phonons' mean energy is 34 meV, and so the Huang–Rhys factor is 23. That makes the band 0.38 eV wide at half its height in the cold, and 0.50 eV at 300 K. The two states' parabolas cross 1.6 eV up, which is the classical barrier to capture without light. Any error in HSE06's gap passes into these energies.", "At a charge of 0 the electron is loosely trapped. In our tests such ones came out up to 1.1 eV deeper than in HSE06, so that charge's energy and levels aren't settled.", "These numbers aren't settled, and are only for information. With the Fermi level at the valence-band top, the formation energy came out at 1.17 eV at a charge of 0. A localised carrier's energy is from an orbital of the distorted cell without it, and moves with its band edge from r²SCAN to HSE06. Counted from the valence-band top, the runs put the level (+1/0) at 3.00 eV.", "With the Fermi level less than 1.84 eV above the valence-band top its energy is below zero, so it would form until it had pushed the Fermi level back.", "Only the nearest neighbours are listed, so longer bonds may be left out. HSE06 often makes so wide a gap too narrow, by a few tenths of an eV or, in the widest, by over 2 eV, so levels may lie further from one edge or both than is given, and one just inside the true gap may be missed. The edges' error also passes into the formation energies of charged states, and of those with a shallow or localised carrier.", "The remaining notes are on the crystal's structure and ground state.", "The crystal lies 9 meV per atom above another structure of this formula, one from the Materials Project in space group I-4."], "on_the_method": {"known_error": "This sort of defect wasn't checked systematically, but donors' levels deeper than 0.1 eV were 0.4 eV from measured ones on average, and anion vacancies' 0.6 eV; formation energies were 0.5 eV off for Schottky and Frenkel pairs, nearly all in halides, and a like calculation of neutral oxygen vacancies was 0.8 eV off."}}, "run_times": {"this_property": ["Our DFT code, r²SCAN single point (7 atoms, 54 k-points): 8 s on 4 vCPUs (Intel Xeon).", "Our DFT code, HSE06 single point with band energies, 2 runs (7 atoms, 54 k-points): 19 s (bands at 1 k-point) and 43 s (bands at 4 k-points) on 16 vCPUs (Intel Xeon).", "Our DFT code, r²SCAN single point with band energies (7 atoms, 128 k-points, bands at 4 k-points): 9 s on 4 vCPUs (Intel Xeon).", "Our DFT code, r²SCAN DFPT Γ-point phonons, permittivity and Born charges with their ground state (7 atoms, 96 k-points, further k-points of its own for the field's response): 44 s on 4 vCPUs (AMD EPYC 9R45).", "pydefect, finite-size charge corrections, 16 runs: 2 to 4 s each on 4 vCPUs, summing to 44 s.", "Its runs, timed or not, include those on the perfect crystal, and any on an element, but not those behind its hull of competing phases."]}}